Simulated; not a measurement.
{"fragment": "SiBr2I", "formula": "SiBr2I", "face": "tetragonal WSi₂(112)", "about": "Part of a network of reactions for the thermal atomic layer deposition of WSi2 on itself. The slab was cut from the crystal at rev-vdW-DF2's lattice (a = 3.226, c = 7.858 Å), and is 8.4 Å thick, with its lowest 57% of atoms held and Si outermost. In rev-vdW-DF2 it had the lowest surface energy of 19 endings of 9 low-index faces that aren't polar, each in its smallest cell, at chemical potentials midway between those of the film's equilibria with its two neighbouring solids. In rev-vdW-DF2's tests of this slab with Cl, CO and an adatom, a finer k-mesh than the energies' moved an energy of adsorption by up to 0.005 eV (0.3%), a wider cell (where the site was the same) by 0.04 eV (2.4%), and more held layers by 0.09 eV (5.5%), where the percentages are of those energies' mean size. Its outer atoms shift off their symmetric places, in patterns that lie within 0.02 eV a cell of one another. The film is taken to be this form of the crystal, though it may grow in another, or be amorphous.", "method": "Plane-wave PAW DFT. rev-vdW-DF2 made the structures and vibrations, from starts that learned potentials proposed, and r²SCAN+rVV10, optB88-vdW and RPBE are single points on those structures. optB88-vdW is close kin to rev-vdW-DF2, so their agreement shows little, and RPBE has no dispersion, so it binds large fragments too weakly. A star marks what is adsorbed. Each fragment is alone in its cell on a clean face, where a film that grows is crowded and rough. Energies are electronic, with no zero-point energy unless they say so. The slab is W24Si60, with its lowest 48 atoms held, in a cell of 1.24 nm² by 25 Å, with a dipole correction. Its k-mesh is 2×2 shifted for structures and 3×3 for energies, which are extrapolated from a Gaussian smearing of 0.2 eV. Each energy had a search for lower electronic states. rev-vdW-DF2's also tested for a magnet, and the other methods have spin only where it found one. Free molecules and solids were relaxed in rev-vdW-DF2 too, in cells and meshes of their own, and each method has one cutoff for them and the slab. Atoms count as bonded within 1.22 times the sum of their covalent radii plus 0.1 Å, and hollows of different stacking aren't told apart. Wavenumbers are with the slab held still, so by the reduced mass the stretch of a bond to one of its atoms is too low, by up to about half where that atom is much the lighter.", "search": "The learned potential PET-MAD relaxed 112 starts, which were made by docking it at random sites. It then tried 64 changes to the lowest. Another learned potential relaxed 144 more starts. DFT relaxed 4 of the proposed structures.", "known_errors": ["Against 9 binding energies of H, O and small molecules on Ru, Rh and Ir, derived from measurements, the mean absolute error was 0.33 eV (29% of the mean size) in rev-vdW-DF2, 0.49 (43%) in r²SCAN+rVV10, 0.33 (29%) in optB88-vdW and 0.29 (25%) in RPBE. In rev-vdW-DF2, all of them were too strong. RPBE's error is mostly that of NH₃ and two alkanes, which it binds too weakly or not at all. In rev-vdW-DF2, 7 differences between them of over 0.2 eV (0.61 on average) were 25% off, and 100% had the right sign. So rev-vdW-DF2 missed our pass mark (0.2 eV and 25%, with differences under 50% off and 85% right in sign). Trends between faces are barely tested. No measured case had a halogen, a precursor or a large ligand, or was on Mo or a compound.", "A random 75 early fragments were searched again, about three times as hard and from another seed. In rev-vdW-DF2 that found a state over 0.1 eV lower (3% of a mean formation energy) in 6 of them, by at most 0.8 eV. The larger ones among them had had about 50 to 65 starts on PET-MAD, where later ones have 112."], "first_starts_that_became_something_else_on_PET-MAD": {"SiBrI* + Br*": 20, "SiBr2* + I*": 12, "SiBr* + Br* + I*": 4, "2 Br* + I* + Si*": 2}, "formation_energy_eV": {"reaction": "2 HBr(g) + SiH4(g) + HI(g) → SiBr2I* + 3.5 H2(g)", "rev-vdW-DF2": -3.61, "r²SCAN+rVV10": -3.77, "optB88-vdW": -3.76, "RPBE": -2.55, "range": "1.22 eV, 36% of their mean size (0.16 eV without RPBE)", "signs": "agree"}, "in_rev-vdW-DF2": {"bonded": "Si to 1 Si", "bonds_to_the_slab_Å": {"Si2–Si(s)": [2.34]}, "own_bonds_Å": {"Br1–Si2": 2.25, "Si2–Br3": 2.24, "Si2–I4": 2.48}, "bader_charge_e": -0.28, "bader_charges_e": {"Br1": -0.64, "Si2": 1.44, "Br3": -0.64, "I4": -0.44}, "work_function_eV": {"clean": 4.63, "with_it": 4.94}, "largest_move_of_a_slab_atom_Å": 0.06, "wavenumbers_cm-1": "8 15 18 48 55 63 94 96 162 365 407 426", "poses_and_their_eV_above_it_on_the_structures_mesh": [["Si to 1 Si", 0.0], ["Si to 2 Si and 1 W; Br to 1 Si; I to 1 Si", 0.09]], "structure_Å": "Br1 0.00 0.00 3.05; Si2 -2.15 0.08 2.39; Br3 -3.24 -1.58 3.42; I4 -3.12 2.26 3.09; Si(s) -2.20 -0.03 0.05"}, "run_times": ["a search for a fragment's poses with the learned potential PET-MAD (88 atoms): 491 s on 16 vCPUs (AMD EPYC).", "relaxations with a learned potential, and not DFT (88 atoms): 23 s on one shared H100.", "rev-vdW-DF2 relaxation of a slab, 5 runs (84 to 88 atoms): 26 to 666 s each on 16 vCPUs (AMD EPYC, Intel Xeon).", "rev-vdW-DF2 single point on a slab, with a search for lower electronic states, 3 runs (84 to 88 atoms): 16 to 286 s each on 16 vCPUs (AMD EPYC, Intel Xeon).", "r²SCAN+rVV10 single point on a slab, with a search for lower electronic states, 2 runs (84 to 88 atoms): 82 to 174 s each on 16 vCPUs (AMD EPYC).", "optB88-vdW single point on a slab, with a search for lower electronic states, 2 runs (84 to 88 atoms): 29 to 112 s each on 16 vCPUs (AMD EPYC, Intel Xeon).", "RPBE single point on a slab, with a search for lower electronic states, 2 runs (84 to 88 atoms): 19 to 30 s each on 16 vCPUs (AMD EPYC).", "rev-vdW-DF2 force constants of an adsorbate by finite differences in the DFT code (88 atoms): 727 s on 16 vCPUs (Intel Xeon)."]}